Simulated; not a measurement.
{"formula": "Be", "space_group": "P6_3/mmc", "property": "the elastic constants, and the bulk, shear and Young's moduli", "method": {"name": "small strains, starting from the crystal as relaxed in r²SCAN+rVV10", "program": "our DFT code", "run_in": "r²SCAN+rVV10", "as_run": ["Our DFT code strained the relaxed crystal, in r²SCAN+rVV10."], "in_general": "The cell is strained slightly along each independent direction, its atoms are relaxed, and the elastic constants are read from the stresses, in the ground state's own method and magnetic order. The moduli are Hill's means for a dense polycrystal at 0 K. They say how a perfect crystal gives at first, and nothing of when it yields or breaks. Our DFT code, VASP or ABINIT gives the forces and stresses, and our own scripts fit the constants to them. Outside our DFT code they also relax the atoms, and they correct VASP's stress for its cutoff."}, "notes": ["Our DFT code strained the relaxed crystal, in r²SCAN+rVV10."], "values": {"bulk_modulus_in_GPa": 125, "shear_modulus_in_GPa": 168, "Young's_modulus_in_GPa": 348}, "structure": {"cell": {"a": 2.26, "c": 3.57}, "sites": [["Be", "2c", "1/3", "2/3", 0.25]], "relaxed_in": "r²SCAN+rVV10", "starting_structure": "a measured one from the Crystallography Open Database"}, "notes_on_the_results": {"notes": ["Elastic constants in GPa (atoms relaxed under strains of about 2%, x along a and y in the plane of a and b): C₁₁ = 331, C₁₂ = 27.5, C₁₃ = 2.7, C₃₃ = 402, C₄₄ = 174.", "A polycrystal, by Hill's mean: bulk modulus 125 GPa, shear modulus 168 GPa, Young's modulus 348 GPa, Poisson's ratio 0.04."]}, "run_times": {"this_calculation": ["Our DFT code, r²SCAN+rVV10 relaxation in a fixed cell for the elastic constants, 4 runs (2 atoms, 29,808 k-points): from 4 s (1 step) to 27 s (3 steps) on 16 vCPUs, summing to 50 s."]}}